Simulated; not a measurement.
{"material": "ZnO with Sr on 25% of the cation sites, stress-free", "series": ["ZnO with 12 X on cation sites, in a cell of 48 formula units, stress-free: the element X changes", "ZnO with n Sr on cation sites, in a cell of 48 formula units, stress-free: the number n changes"], "method": "Plane-wave PAW DFT in our DFT code, with static nuclei, in a neutral periodic cell of 48 formula units, Zn36Sr12O48. Structures were searched with the learned potential PET-MAD, which also proposed the steps, and relaxed on r²SCAN+rVV10's forces at the k-point (¼, ¼, ¼). Values in r²SCAN, PBEsol and LDA are each relaxed again in that functional, on its own lattice, and HSE06's are single points on the r²SCAN+rVV10 structures. Energies, gaps and charges are taken on four k-points that include Γ, after a search for lower electronic states, which also tries spin in the main method, and in the others if the gap is narrow. A gap is between the last filled and the first empty level there, a defect's included. The smooth cutoff is centred at 570 eV, or 510 eV in HSE06. The cell's size and c/a are free, and it keeps its hexagonal or cubic shape. The cations are in one fixed quasi-random arrangement. Coordinations are Hoppe's effective ones, with their weighted bond lengths. The layered structure is the wurtzite's own cell, relaxed with each column's mean buckling held at zero, so it needn't be a minimum. Rock salt and zinc blende have a quasi-random arrangement of their own. Two cells' levels are lined up by the mean electrostatic potential at their O atoms. There is no vibrational, surface or interface energy.", "known_errors": ["The checks against measurements give mean differences, for r²SCAN+rVV10 unless another method is named. Our marks were set beforehand. A value's is in brackets, and changes between compositions or stresses have to be within 50% of their size, with 80% going the right way.", "The lattice constant a, against AlScN and GaScN films: 0.8% off on 13 values (mark 1%); the changes are 31% off; 9 of 9 go the right way. This met our marks.", "The ratio c/a, against AlScN, AlBN, GaScN and ZnMgO films: 0.9% off on 20 values (mark 1.5%); the changes are 33% off; 12 of 12 go the right way. This met our marks.", "The HSE06 gap, against AlScN, AlBN, AlYN and ZnMgO films: 12% off on 13 values (mark 10%); the changes are 39% off; 7 of 8 go the right way. This missed our marks.", "The dopant's share past which rock salt is lower than wurtzite, against where it first appears in films: 33% off on 4 values (mark 25%). This missed our marks. It's 49% against 35 to 40% in AlScN, 37% against 58% in ZnMgO, and 19% against 30% in AlCrN.", "Other dopants weren't checked, nor the effects of vacancies or strain.", "VASP's r²SCAN+rVV10 differs by 1% on 7 energies (of 339 meV per formula unit on average).", "In undoped crystals, on 33 energies (of 350 meV per formula unit on average), the differences from the RPA are 3% for r²SCAN+rVV10, 5% for r²SCAN, 9% for PBEsol, 6% for LDA and 4% for HSE06.", "A doped cell's stress-free phases are searched twice, the second time harder. So a lower form may remain.", "Another quasi-random arrangement of the dopants changed 36 energies between phases by 5% on average, and 27 meV per formula unit at most."], "energy_over_the_wurtzite_phase_meV_per_formula_unit": {"layered hexagonal (held flat)": {"r²SCAN+rVV10": 140.0, "r²SCAN": 144.4, "PBEsol": 138.2, "LDA": 144.9, "HSE06": 150.1, "methods_agree_on_the_sign": "yes"}, "rock salt": {"r²SCAN+rVV10": 124.2, "r²SCAN": 161.9, "PBEsol": 160.3, "LDA": 149.3, "HSE06": 205.5, "methods_agree_on_the_sign": "yes"}, "zinc blende": {"r²SCAN+rVV10": 48.0, "r²SCAN": 48.7, "PBEsol": 43.7, "LDA": 44.1, "HSE06": 52.3, "methods_agree_on_the_sign": "yes"}}, "lowest_of_these": {"r²SCAN+rVV10": "wurtzite", "r²SCAN": "wurtzite", "PBEsol": "wurtzite", "LDA": "wurtzite", "HSE06": "wurtzite"}, "changes": {"from": "ZnO, stress-free", "the layered hexagonal (held flat) phase's energy over the wurtzite phase's, in meV per formula unit": {"r²SCAN+rVV10": 32.4, "r²SCAN": 25.6, "PBEsol": 16.5, "LDA": 20.5, "HSE06": 18.9, "methods_agree_on_the_sign": "yes"}, "the rock salt phase's energy over the wurtzite phase's, in meV per formula unit": {"r²SCAN+rVV10": -27.5, "r²SCAN": -44.0, "PBEsol": -63.9, "LDA": -67.4, "HSE06": -57.9, "methods_agree_on_the_sign": "yes"}, "the zinc blende phase's energy over the wurtzite phase's, in meV per formula unit": {"r²SCAN+rVV10": 30.6, "r²SCAN": 30.7, "PBEsol": 29.7, "LDA": 30.9, "HSE06": 29.4, "methods_agree_on_the_sign": "yes"}, "the wurtzite phase's gap, in eV": {"r²SCAN+rVV10": 0.53, "r²SCAN": 0.52, "PBEsol": 0.57, "LDA": 0.55, "HSE06": 0.41, "methods_agree_on_the_sign": "yes"}, "the wurtzite phase's last filled and first empty levels, in eV": {"HSE06": [-0.57, -0.15]}}, "phases": {"wurtzite": {"search": "PET-MAD relaxed 51 starts, of which 51 kept this phase, and r²SCAN+rVV10 refined 2.", "r²SCAN+rVV10": {"a_A": 3.394, "c_A": 5.352, "c_over_a": 1.577, "mean_u": 0.3868, "least_and_most_buckling_of_a_column_A": [0.15, 0.76], "volume_per_cation_site_A3": 26.7, "by_element": {"Zn": {"coordination": 4.0, "bond_A": 1.984, "bader_charge_e": 1.26}, "Sr": {"coordination": 4.2, "bond_A": 2.384, "bader_charge_e": 1.55}, "O": {"coordination": 3.4, "bond_A": 2.009, "bader_charge_e": -1.33}}}, "r²SCAN": {"a_A": 3.41, "c_A": 5.371}, "PBEsol": {"a_A": 3.401, "c_A": 5.361}, "LDA": {"a_A": 3.354, "c_A": 5.294}, "gap_eV": {"r²SCAN+rVV10": 1.74, "r²SCAN": 1.78, "PBEsol": 1.29, "LDA": 1.36, "HSE06": 2.98}}, "layered hexagonal (held flat)": {"r²SCAN+rVV10": {"a_A": 3.571, "c_A": 4.761, "c_over_a": 1.333, "mean_u": 0.5, "least_and_most_buckling_of_a_column_A": [0.0, 0.0], "volume_per_cation_site_A3": 26.29, "by_element": {"Zn": {"coordination": 3.8, "bond_A": 2.005, "bader_charge_e": 1.27}, "Sr": {"coordination": 4.9, "bond_A": 2.395, "bader_charge_e": 1.54}, "O": {"coordination": 3.4, "bond_A": 2.041, "bader_charge_e": -1.34}}}, "r²SCAN": {"a_A": 3.579, "c_A": 4.816}, "PBEsol": {"a_A": 3.573, "c_A": 4.792}, "LDA": {"a_A": 3.531, "c_A": 4.703}, "gap_eV": {"r²SCAN+rVV10": 1.81, "r²SCAN": 1.83, "PBEsol": 1.33, "LDA": 1.43, "HSE06": 2.96}, "last_filled_and_first_empty_levels'_shifts_from_the_wurtzite_phase_eV": {"HSE06": [0.02, 0.0]}}, "rock salt": {"search": "PET-MAD relaxed 51 starts, of which 23 kept this phase, and r²SCAN+rVV10 refined 2.", "r²SCAN+rVV10": {"a_A": 4.54, "volume_per_cation_site_A3": 23.39, "by_element": {"Zn": {"coordination": 4.8, "bond_A": 2.092, "bader_charge_e": 1.28}, "Sr": {"coordination": 5.7, "bond_A": 2.449, "bader_charge_e": 1.54}, "O": {"coordination": 4.3, "bond_A": 2.126, "bader_charge_e": -1.34}}}, "r²SCAN": {"a_A": 4.563}, "PBEsol": {"a_A": 4.548}, "LDA": {"a_A": 4.489}, "gap_eV": {"r²SCAN+rVV10": 1.99, "r²SCAN": 1.98, "PBEsol": 1.42, "LDA": 1.56, "HSE06": 3.11}, "last_filled_and_first_empty_levels'_shifts_from_the_wurtzite_phase_eV": {"HSE06": [0.13, 0.25]}}, "zinc blende": {"search": "PET-MAD relaxed 51 starts, of which 51 kept this phase, and r²SCAN+rVV10 refined 2.", "r²SCAN+rVV10": {"a_A": 4.742, "volume_per_cation_site_A3": 26.66, "by_element": {"Zn": {"coordination": 4.0, "bond_A": 1.983, "bader_charge_e": 1.25}, "Sr": {"coordination": 4.1, "bond_A": 2.374, "bader_charge_e": 1.54}, "O": {"coordination": 3.4, "bond_A": 2.008, "bader_charge_e": -1.32}}}, "r²SCAN": {"a_A": 4.762}, "PBEsol": {"a_A": 4.752}, "LDA": {"a_A": 4.687}, "gap_eV": {"r²SCAN+rVV10": 1.68, "r²SCAN": 1.72, "PBEsol": 1.22, "LDA": 1.3, "HSE06": 2.92}, "last_filled_and_first_empty_levels'_shifts_from_the_wurtzite_phase_eV": {"HSE06": [0.0, -0.07]}}}, "r²SCAN+rVV10_structure_of_the_wurtzite_phase": {"cell_A": [[10.183, 0.0, 0.0], [0.0, 11.758, 0.0], [0.0, 0.0, 10.704]], "fractional_positions": {"Zn": "0.0093 0.0139 0.9937; 0.1600 0.2522 0.0063; 0.9909 0.1605 0.2463; 0.1655 0.4136 0.2318; 0.9863 0.0044 0.4999; 0.1271 0.2585 0.4944; 0.9799 0.1710 0.7478; 0.1532 0.4108 0.7561; 0.0024 0.4984 0.9901; 0.0052 0.6815 0.2561; 0.1539 0.9324 0.2707; 0.9835 0.5014 0.5045; 0.1512 0.7561 0.5069; 0.9801 0.6586 0.7343; 0.1532 0.9183 0.7384; 0.3164 0.1872 0.2711; 0.5186 0.4092 0.2800; 0.5118 0.2421 0.4804; 0.3319 0.4950 0.0035; 0.4946 0.7474 0.9914; 0.5126 0.9277 0.2697; 0.5100 0.7458 0.5080; 0.5135 0.9076 0.7395; 0.8341 0.2488 0.9869; 0.6804 0.1523 0.2712; 0.6843 0.9902 0.5089; 0.8283 0.2507 0.5094; 0.6695 0.1548 0.7346; 0.8460 0.4173 0.7556; 0.6696 0.5042 0.9914; 0.8317 0.7448 0.9886; 0.8468 0.9195 0.2511; 0.6842 0.5098 0.5146; 0.8312 0.7506 0.4993; 0.6834 0.6726 0.7576; 0.8542 0.9106 0.7419", "Sr": "0.1205 0.7637 0.9877; 0.3452 0.9905 0.0334; 0.5199 0.2767 0.0438; 0.3415 0.0117 0.4892; 0.3050 0.1535 0.7581; 0.5237 0.3950 0.7278; 0.3244 0.6681 0.2391; 0.3093 0.4739 0.4814; 0.3307 0.6683 0.7450; 0.6952 0.9940 0.9869; 0.8628 0.4087 0.2449; 0.6670 0.6760 0.2305", "O": "0.0017 0.0051 0.1822; 0.1498 0.2484 0.1926; 0.9807 0.1626 0.4328; 0.1030 0.4063 0.4069; 0.9974 0.0128 0.6844; 0.1232 0.2611 0.6786; 0.9992 0.1739 0.9356; 0.1651 0.4150 0.9457; 0.0410 0.5324 0.1694; 0.1479 0.7817 0.2053; 0.9933 0.6633 0.4409; 0.1383 0.9145 0.4512; 0.0018 0.4982 0.6876; 0.1282 0.7582 0.6940; 0.9573 0.6407 0.9144; 0.1625 0.9515 0.9172; 0.3307 0.0156 0.2560; 0.5072 0.2379 0.2643; 0.3108 0.2193 0.4523; 0.5322 0.4134 0.4645; 0.3352 0.9584 0.6997; 0.5052 0.2018 0.6601; 0.3295 0.1853 0.9744; 0.4995 0.4488 0.9375; 0.3472 0.4613 0.2029; 0.4884 0.7928 0.1709; 0.3281 0.6838 0.4746; 0.5340 0.9025 0.4472; 0.3142 0.4736 0.6970; 0.5326 0.7479 0.6887; 0.3285 0.6614 0.9815; 0.5105 0.8963 0.9200; 0.6757 0.9963 0.2095; 0.8246 0.2205 0.1729; 0.6815 0.1524 0.4537; 0.8266 0.4119 0.4622; 0.6852 0.9893 0.6979; 0.8229 0.2568 0.6942; 0.6750 0.1831 0.9160; 0.8347 0.4143 0.9491; 0.6536 0.4775 0.1773; 0.8616 0.7663 0.1721; 0.6715 0.6641 0.4502; 0.8389 0.9098 0.4365; 0.7048 0.5175 0.6990; 0.8335 0.7551 0.6825; 0.6651 0.6698 0.9534; 0.8854 0.8951 0.9251"}}, "run_times": ["one phase's search with PET-MAD, and its r²SCAN+rVV10 relaxations in our DFT code, 6 runs (96 atoms): 217 to 462 s each on 8 vCPUs (Intel Xeon).", "one route's r²SCAN+rVV10 relaxations and elastic bands in our DFT code, with starts and steps from PET-MAD (96 atoms): 4,190 s on 8 vCPUs (Intel Xeon).", "r²SCAN+rVV10 single points in our DFT code, with a search for lower electronic states and Bader charges (96 atoms): 642 s on 8 vCPUs (Intel Xeon).", "the phases, bands and saddle relaxed again in r²SCAN, in our DFT code, with steps from PET-MAD (96 atoms): 1,437 s on 8 vCPUs (Intel Xeon).", "r²SCAN single points in our DFT code, with a search for lower electronic states (96 atoms): 351 s on 8 vCPUs (Intel Xeon).", "the phases, bands and saddle relaxed again in PBEsol, in our DFT code, with steps from PET-MAD (96 atoms): 914 s on 8 vCPUs (Intel Xeon).", "PBEsol single points in our DFT code, with a search for lower electronic states (96 atoms): 152 s on 8 vCPUs (Intel Xeon).", "the phases, bands and saddle relaxed again in LDA, in our DFT code, with steps from PET-MAD (96 atoms): 651 s on 8 vCPUs (Intel Xeon).", "LDA single points in our DFT code, with a search for lower electronic states (96 atoms): 144 s on 8 vCPUs (Intel Xeon).", "HSE06 single points in our DFT code, with a search for lower electronic states (96 atoms): 44 s on one H100."]}